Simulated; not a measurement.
{"formula": "Tl2C2O4", "space_group": "P2_1/c", "property": "orbital make-up of the electronic states", "method": {"name": "r²SCAN, with Löwdin's projections of the states", "program": "our DFT code", "known_error": "In our tests on 61 crystals, our DFT code and VASP agreed within 0.05 eV on a centre and 1 point on a share nine times in ten, but another choice of orbitals often changes a share by 10 to 60% of itself, and typically moves a centre by 0.1 eV, or by 0.3 for an early metal's d and 0.7 for a metal's p."}, "notes": ["Our DFT code projects the states on free atoms' orbitals, made orthogonal by Löwdin's method, and our own script averages over energy, so counts and shares are approximate.", "A shell's centre is the mean energy of the middle 80% of its filled states, over all its element's atoms, and its marks are the means around their 10% and 90% points. Its count includes its share of the bonds, so a formally empty shell has one too.", "Energies are from the valence-band top, and states are counted down to −12 eV, or −17 for Tl 6s. A shell may have gaps between its marks, so its centre is a mean and needn't be a level. Weight in a distant band can pull a mark far out, and the centre too.", "The shares of the highest filled and the lowest empty state are means over any states that are degenerate with them. Those within 0.3 eV can differ, since a flatter band nearby can outweigh that state.", "The rest of the states lies in shells that aren't named, such as most elements' outer s, or in no orbital, as between the atoms.", "These states are calculated without spin–orbit coupling, which would split Tl 6p.", "The remaining notes are on the crystal's structure and ground state.", "The gap in r²SCAN is typically 20 to 30% too narrow, by our tests."], "caution": "Some of these results are doubtful; see the notes after them.", "values": {"filled_shells": {"Tl 6s": {"electrons_per_atom": 1.8, "centre_eV": -2.99, "lower_mark_eV": -5.6, "upper_mark_eV": -0.6}, "Tl 6p": {"electrons_per_atom": 0.6, "centre_eV": -3.43, "lower_mark_eV": -7.3, "upper_mark_eV": -0.6}, "C 2p": {"electrons_per_atom": 1.9, "centre_eV": -6.69, "lower_mark_eV": -11.0, "upper_mark_eV": -3.1}, "O 2p": {"electrons_per_atom": 4.7, "centre_eV": -3.55, "lower_mark_eV": -7.2, "upper_mark_eV": -0.7}}, "shares_within_0.3_eV_of_the_valence_band_top_percent": {"O 2p": 62, "Tl 6s": 21, "Tl 6p": 7, "C 2p": 6, "the rest": 5}, "shares_within_0.3_eV_of_the_conduction_band_bottom_percent": {"C 2p": 43, "O 2p": 36, "Tl 6p": 15, "Tl 6s": 1, "the rest": 4}, "shares_of_the_highest_filled_state_percent": {"O 2p": 57, "Tl 6s": 25, "C 2p": 6, "Tl 6p": 6, "the rest": 5}, "shares_of_the_lowest_empty_state_percent": {"C 2p": 46, "O 2p": 37, "Tl 6p": 13, "the rest": 4}}, "structure": {"cell": {"a": 6.712, "b": 5.791, "c": 6.705, "beta": 98.4}, "sites": [["Tl", "4e", 0.1882, 0.0584, 0.3194], ["C", "4e", 0.4305, 0.597, 0.4472], ["O", "4e", 0.2447, 0.5805, 0.4516], ["O", "4e", 0.4857, 0.2411, 0.6348]], "relaxed_in": "r²SCAN", "starting_structure": "a measured one from the Crystallography Open Database"}, "ground_state": {"method": "r²SCAN", "program": "our DFT code", "energy_above_hull_meV_per_atom": 43, "magnetic_order": "none"}, "notes_on_the_results": {"notes": ["What a shell has below the lowest energy that is counted, as in the 2s bands of N, O and F, is left out, so its count can be short. That limit may run through a band here, so the marks and centres of C 2p may depend on it."]}, "run_times": {"this_property": ["Our DFT code, r²SCAN single point with density of states (16 atoms, 80 k-points, 810-point k-mesh for the density of states): 30 s on 16 vCPUs (AMD EPYC)."]}}